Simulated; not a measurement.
{"formula": "V", "space_group": "Im-3m", "property": "the elastic constants, and the bulk, shear and Young's moduli, in a hybrid", "method": {"name": "small strains in a hybrid, starting from the crystal as relaxed in PBE0", "program": "dft", "run_in": "PBE0", "in_general": "The crystal is strained slightly along each independent direction, in the hybrid that relaxed it and its own magnetic order. Each cell's atoms are relaxed on a coarse k-mesh, and r²SCAN's change of stress on a fine one corrects for that, except in a magnetic or correlated insulator, or where a strain nearly closes r²SCAN's gap. The moduli are Hill's means at 0 K. The DFT code relaxes the crystal and each strained cell's atoms, and gives the stresses. Our own scripts combine them and fit the constants."}, "caution": "Some of these results are doubtful; see the notes after them.", "structure": {"cell": {"a": 2.981}, "sites": [["V", "2a", 0, 0, 0]], "relaxed_in": "PBE0", "starting_structure": "a measured one from the Crystallography Open Database"}, "values": {"bulk_modulus_in_GPa": null, "shear_modulus_in_GPa": null, "Young's_modulus_in_GPa": null}, "notes_on_the_results": {"notes": ["There are no reliable elastic constants in PBE0. A strained cell lies 0.9 meV per atom higher than it would if its stress were linear in the strain, so the stresses give no reliable elastic constants. That can happen where a strain lets an open shell's orbitals or spins settle into another state, or where the crystal is near an instability.", "A linear fit to the stresses all the same gives, in GPa, C₁₁ = 281, C₁₂ = 155, C₄₄ = 37.2 (atoms relaxed under strains of about 2%). Hill's mean of those gives a bulk modulus of 197 GPa and a shear modulus of 45.9 GPa. These numbers may be far off, and don't count as results."]}, "run_times": {"this_calculation": ["r²SCAN relaxation in a fixed cell for the elastic constants, 2 runs (1 atom, 31×31×31 k-mesh, spin-polarised, 1 step): 15 to 16 s each on 4 vCPUs (AMD EPYC).", "r²SCAN relaxation in a fixed cell for the elastic constants, 4 runs (1 atom, 31×31×31 k-mesh, spin-polarised, 1 step): 23 s to 2.1 min each on 16 vCPUs, summing to 4.5 min.", "PBE0 relaxation in a fixed cell for the elastic constants, 3 runs (1 atom, 15×15×15 k-mesh, spin-polarised, 1 step): 57 s to 5.2 min each on 16 vCPUs, summing to 8.7 min.", "r²SCAN single point for the elastic constants, 16 runs (1 atom, spin-polarised): from 3 s (15×15×15 k-mesh) to 5.9 min (31×31×31 k-mesh) on 4 vCPUs, summing to 14 min.", "PBE0 single point for the elastic constants, 2 runs (1 atom, 17×17×17 k-mesh, spin-polarised): 5.2 to 6.9 min each on 16 vCPUs.", "Together these used 7.7 vCPU-hours."]}}